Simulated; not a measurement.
{"material": "amorphous Si₇₃C₂₇ at 2.321 g/cm³", "family": "covalent amorphous films", "design": {"base": "Si", "second": "C", "second_percent": 27, "third": null, "third_percent": 0, "fourth": null, "fourth_percent": 0, "packing": 95}, "nominal_atomic_percent": {"C": 27.0, "Si": 73.0}, "method": "One cell of this glass, which learned potentials quenched from the melt and DFT then relaxed. One cell's values scatter about the glass's. Springs hindered gas molecules from forming while it was hot, and where there is Si they also hinder any O from bonding to C or H. The density is an input. So fast a quench leaves far more dangling bonds than a real film has, and the composition may really crystallise or unmix. VASP then calculated the cells in r²SCAN+rVV10 at one k-point, without spin. A cell counts as relaxed if no force is over 0.15 eV/Å. A learned potential proposes how the ions follow a strain or a field, and directions in which it slides are pinned. That can leave one cell's modulus a fifth too high. The moduli are Voigt's averages, an upper bound. Neighbours are counted within 0.4 Å of the sum of their covalent radii but not across four-membered rings, and their means are over the atoms other than hydrogen. The mean bond length averages each kind of bond's median, and leaves out bonds to hydrogen. The formation energy is from the elements' crystals and molecules, whose runs had their own cutoff and k-meshes, with no correction. The electrons' responses are plain r²SCAN's. The spectrum is of independent electrons on a finer mesh, with the empty bands raised by HSE06's shift. The index is at 633 nm, from ε∞ in a finite field, with that spectrum's dispersion. A defect's absorption can pull a cell's index below √ε∞.", "check_against_measurements": {"summary": "Against measurements on deposited films, at their measured densities, this method's mean error, and its root-mean-square error in a change, were: Young's modulus 15% high and 31% (9 cases, and 4 with no value); index 31% high and 76% (10 cases, and 7 with no value); dielectric constant κ 4% low and 23% (13 cases, and 1 with no value). Over amorphous materials of all sorts, they were 1% high and 2% for 50 bond lengths, and 1% high and 13% for 53 coordination numbers. The index did no better than predicting no change. No formation energy or thermal conductivity was compared.", "properties": {"Young's modulus": {"bar": "missed, with an error in a change of 31%, against a bar of 22% and 143% for predicting no change", "least_change_taken_as_resolved": "37%"}, "dielectric constant κ": {"bar": "missed, with an error in a change of 23%, against a bar of 15% and 40% for predicting no change", "least_change_taken_as_resolved": "27%"}, "mean bond length": {"bar": "missed, with an error in a change of 2.7% among films, against a bar of 2% and 22% for predicting no change", "least_change_taken_as_resolved": "4%"}, "mean coordination number": {"bar": "missed, with an error in a change of 13% (15% among films), against a bar of 10% and 69% for predicting no change", "least_change_taken_as_resolved": "17%"}}, "failed": {"refractive index": "an error in a change of 76%, against a bar of 3.5% and 18% for predicting no change"}}, "atoms_in_the_cell": {"C": 27, "Si": 73}, "density_g_per_cm3": 2.321, "youngs_modulus_gpa": 126.524, "mean_coordination": 3.86, "mean_bond_length_angstrom": 2.153, "formation_energy_ev_per_atom": 0.343, "pressure_gpa": -5.765, "bulk_modulus_gpa": 70.34, "shear_modulus_gpa": 52.709, "failures": [], "structure_from_the_learned_potential": {"cubic_cell_side_angstrom": 11.932, "positions_angstrom": {"C": [[11.018, 4.888, 8.329], [6.654, 4.144, 10.97], [2.607, 8.969, 8.606], [3.582, 7.829, 11.642], [7.951, 7.535, 2.523], [9.953, 0.846, 1.356], [8.033, 0.645, 7.452], [9.015, 6.6, 7.105], [6.947, 10.415, 9.264], [2.791, 1.414, 11.328], [0.093, 7.763, 7.386], [11.667, 0.565, 10.643], [1.222, 6.511, 10.038], [9.771, 10.926, 8.705], [10.003, 3.208, 10.852], [8.59, 6.154, 10.378], [8.415, 0.651, 10.775], [11.919, 9.329, 10.221], [0.308, 2.797, 0.99], [0.431, 11.019, 7.727], [9.099, 3.534, 6.009], [0.742, 7.52, 0.941], [8.297, 3.663, 8.432], [0.969, 3.331, 9.993], [10.232, 5.677, 1.14], [10.165, 11.166, 5.393], [10.894, 1.885, 8.008]], "Si": [[11.194, 3.341, 9.267], [11.928, 6.206, 1.993], [3.121, 0.565, 4.951], [8.251, 3.815, 3.016], [7.198, 0.049, 3.47], [11.256, 0.162, 8.777], [8.391, 5.878, 1.775], [4.006, 11.347, 1.464], [7.391, 4.284, 5.327], [7.159, 0.768, 0.098], [2.852, 11.422, 11.293], [9.141, 9.164, 0.09], [10.02, 3.126, 4.453], [0.212, 6.239, 8.473], [3.663, 10.39, 9.312], [2.778, 5.226, 7.362], [0.747, 9.339, 8.439], [11.641, 1.277, 2.091], [10.958, 0.911, 4.624], [2.231, 10.291, 5.033], [5.496, 1.114, 4.8], [2.165, 2.614, 4.133], [5.766, 2.565, 11.612], [1.543, 7.045, 6.28], [0.991, 1.947, 11.242], [0.186, 1.997, 6.549], [6.313, 10.914, 1.549], [3.233, 8.67, 6.756], [0.283, 3.778, 4.932], [6.275, 1.203, 7.054], [10.972, 4.148, 0.224], [1.063, 4.91, 11.031], [9.917, 6.868, 11.588], [0.435, 10.951, 1.696], [6.569, 3.508, 7.647], [5.223, 3.455, 4.323], [9.077, 2.232, 7.445], [4.328, 0.483, 8.267], [4.473, 6.234, 8.673], [3.494, 3.528, 5.917], [9.977, 1.278, 11.383], [7.128, 8.677, 1.252], [7.327, 9.198, 7.948], [10.512, 7.366, 6.128], [8.303, 1.598, 2.013], [5.675, 9.497, 10.009], [2.57, 1.566, 7.04], [0.076, 6.14, 4.575], [0.129, 7.655, 11.134], [10.033, 9.404, 9.781], [0.509, 10.866, 11.265], [5.401, 4.239, 9.536], [1.478, 4.329, 1.331], [7.071, 5.898, 11.593], [0.087, 10.992, 5.964], [2.345, 3.338, 8.756], [2.42, 9.97, 2.617], [8.165, 11.74, 9.248], [3.452, 3.499, 2.45], [2.899, 7.452, 9.919], [8.448, 4.136, 10.196], [4.01, 2.079, 9.988], [5.588, 7.747, 7.133], [9.45, 4.812, 7.416], [2.423, 8.113, 1.05], [9.025, 10.479, 4.001], [7.529, 6.692, 5.884], [8.458, 8.128, 4.159], [5.468, 7.809, 11.656], [8.763, 7.429, 8.841], [9.014, 10.996, 6.955], [10.009, 10.815, 1.771], [3.86, 1.785, 0.936]]}}, "structure_relaxed_by_dft": {"cubic_cell_side_angstrom": 11.932, "positions_angstrom": {"C": [[11.001, 4.893, 8.347], [6.661, 4.134, 11.006], [2.644, 8.957, 8.6], [3.604, 7.85, 11.637], [7.948, 7.527, 2.541], [9.914, 0.847, 1.338], [8.013, 0.651, 7.432], [9.003, 6.627, 7.109], [6.936, 10.426, 9.259], [2.808, 1.42, 11.331], [0.101, 7.761, 7.401], [11.671, 0.564, 10.632], [1.235, 6.509, 10.03], [9.761, 10.924, 8.686], [10.01, 3.2, 10.846], [8.586, 6.156, 10.399], [8.406, 0.662, 10.746], [0.002, 9.334, 10.213], [0.315, 2.784, 0.995], [0.457, 11.039, 7.722], [9.084, 3.55, 6.015], [0.75, 7.544, 0.932], [8.275, 3.673, 8.438], [0.974, 3.318, 9.969], [10.244, 5.671, 1.139], [10.17, 11.156, 5.365], [10.873, 1.889, 8.001]], "Si": [[11.186, 3.336, 9.264], [0.009, 6.215, 1.983], [3.093, 0.586, 4.903], [8.345, 3.788, 2.996], [7.197, 0.042, 3.467], [11.253, 0.163, 8.768], [8.399, 5.884, 1.791], [3.999, 11.354, 1.492], [7.342, 4.304, 5.373], [7.133, 0.739, 0.051], [2.87, 11.423, 11.309], [9.148, 9.17, 0.049], [10.052, 3.128, 4.495], [0.159, 6.262, 8.51], [3.677, 10.374, 9.342], [2.767, 5.222, 7.353], [0.783, 9.347, 8.448], [11.618, 1.275, 2.089], [10.968, 0.921, 4.631], [2.225, 10.282, 5.048], [5.482, 1.104, 4.778], [2.166, 2.653, 4.139], [5.772, 2.557, 11.619], [1.537, 7.045, 6.283], [0.993, 1.943, 11.23], [0.157, 2.031, 6.541], [6.302, 10.886, 1.567], [3.246, 8.651, 6.751], [0.298, 3.811, 4.962], [6.252, 1.192, 7.031], [10.996, 4.153, 0.203], [1.095, 4.904, 11.033], [9.925, 6.886, 11.584], [0.426, 10.945, 1.697], [6.549, 3.5, 7.61], [5.191, 3.439, 4.344], [9.061, 2.25, 7.449], [4.321, 0.457, 8.272], [4.483, 6.198, 8.672], [3.492, 3.496, 5.969], [9.973, 1.281, 11.363], [7.166, 8.685, 1.257], [7.328, 9.178, 7.958], [10.497, 7.405, 6.111], [8.262, 1.603, 1.996], [5.692, 9.528, 10.097], [2.547, 1.501, 7.061], [0.07, 6.159, 4.582], [0.136, 7.649, 11.113], [10.046, 9.407, 9.771], [0.51, 10.867, 11.263], [5.418, 4.197, 9.551], [1.48, 4.323, 1.339], [7.078, 5.895, 11.617], [0.058, 10.886, 5.968], [2.342, 3.346, 8.73], [2.409, 9.982, 2.641], [8.166, 11.763, 9.217], [3.469, 3.527, 2.469], [2.926, 7.434, 9.906], [8.457, 4.138, 10.205], [3.994, 2.09, 9.962], [5.596, 7.719, 7.113], [9.436, 4.835, 7.417], [2.436, 8.131, 1.044], [9.018, 10.47, 3.984], [7.514, 6.704, 5.877], [8.478, 8.13, 4.177], [5.5, 7.796, 11.661], [8.803, 7.427, 8.872], [9.019, 11.027, 6.94], [9.994, 10.803, 1.727], [3.868, 1.808, 0.967]]}}, "run_times": ["melt and quenches on learned NEPs in LAMMPS, and an anneal on PET-MAD-S 1.6, 6 runs (100 atoms): 2,210 to 5,058 s each on 4 vCPUs (AMD EPYC, Intel Xeon).", "r²SCAN+rVV10 relaxation in VASP, 5 runs (100 atoms): 379 to 840 s each on 16 vCPUs (AMD EPYC, Intel Xeon).", "a step, with no result, 3 runs: 52 to 150 s each on 16 vCPUs (AMD EPYC, Intel Xeon).", "r²SCAN+rVV10 elastic constants in VASP, 5 runs (100 atoms): 679 to 1,589 s each on 16 vCPUs (AMD EPYC, Intel Xeon).", "HSE06 levels in VASP, 3 runs (100 atoms): 100 to 148 s each on 16 vCPUs (AMD EPYC).", "r²SCAN optical spectrum in VASP, 3 runs (100 atoms): 627 to 825 s each on 16 vCPUs (AMD EPYC, Intel Xeon)."]}